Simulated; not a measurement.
{"material": "amorphous Al₅₄Na₂₅P₁₁Si₁₀ oxide", "nominal_atomic_percent": {"Al": 22.41, "Na": 10.37, "O": 58.51, "P": 4.56, "Si": 4.15}, "how_its_cells_were_made": "The learned potential PET-MAD-S 1.6 cooled 6 melts of about 102 atoms (starting temperature 3300 to 3700 K) at 73 to 82 K/ps, with its pressure corrected to DFT's, to 45% of their starting temperature, and then to 300 K in a few ps. VASP, in r²SCAN+rVV10 without spin, then relaxed each glass's atoms and volume at 0 K. Springs kept the hot anions from pairing. So fast a quench leaves more disorder than a real glass has, and the composition may really crystallise or unmix.", "cell": "Number 5 of 6. One cell's values scatter about the glass's.", "atoms_in_the_cell": {"Al": 23, "Na": 11, "O": 58, "P": 4, "Si": 4}, "structure": {"method": "A learned potential's quench, last relaxed in r²SCAN+rVV10 by our DFT code.", "cubic_cell_side_angstrom": 10.677, "positions_angstrom": {"Al": [[8.96, 2.18, 5.87], [3.39, 8.45, 4.8], [8.63, 5.26, 9.12], [8.36, 8.21, 6.61], [0.37, 3.98, 7.37], [7.96, 2.52, 0.08], [1.44, 6.14, 5.1], [0.24, 6.94, 7.79], [6.98, 10.55, 6.41], [5.8, 9.3, 8.85], [5.41, 4.4, 0.23], [8.02, 5.0, 6.46], [0.67, 0.84, 7.79], [3.34, 10.31, 0.03], [0.58, 9.07, 5.85], [7.05, 9.31, 1.48], [10.27, 4.92, 2.66], [8.55, 0.24, 8.54], [2.68, 8.96, 7.9], [5.14, 0.24, 3.6], [8.92, 10.14, 3.97], [4.33, 10.68, 6.16], [9.48, 2.03, 2.84]], "Na": [[6.73, 7.67, 4.04], [0.95, 6.73, 10.5], [1.68, 0.95, 4.16], [10.37, 7.95, 2.95], [10.26, 9.81, 0.41], [5.6, 1.57, 9.3], [2.64, 4.96, 2.38], [6.71, 3.51, 3.31], [4.99, 7.5, 0.25], [5.7, 2.85, 6.17], [2.88, 5.19, 8.58]], "O": [[7.72, 9.39, 7.86], [10.26, 3.42, 3.47], [2.13, 3.57, 6.93], [5.51, 4.79, 4.93], [6.37, 9.39, 10.51], [10.1, 8.17, 6.79], [3.06, 5.39, 5.0], [4.75, 7.21, 4.98], [8.1, 1.11, 7.0], [9.79, 6.59, 9.04], [5.83, 0.58, 5.23], [4.91, 5.53, 9.64], [6.51, 3.3, 10.27], [0.68, 5.64, 6.61], [10.22, 0.06, 8.79], [1.68, 0.11, 0.25], [2.9, 7.78, 3.2], [6.01, 9.74, 2.78], [4.27, 2.94, 8.08], [6.28, 5.17, 1.64], [7.03, 5.26, 8.02], [10.54, 9.72, 4.46], [0.85, 4.32, 9.11], [5.75, 7.63, 8.37], [4.54, 5.73, 7.03], [0.04, 0.91, 2.22], [2.41, 1.94, 2.07], [3.0, 6.67, 0.97], [1.77, 7.85, 5.43], [7.9, 1.03, 9.89], [9.17, 3.8, 10.14], [2.14, 1.59, 8.43], [7.01, 7.49, 1.74], [0.55, 5.97, 3.64], [1.76, 7.57, 8.4], [4.09, 3.66, 1.1], [1.16, 8.3, 1.41], [0.37, 4.85, 1.05], [1.44, 10.1, 7.0], [7.9, 3.54, 5.52], [4.27, 1.06, 0.39], [7.77, 6.04, 10.54], [7.92, 6.67, 5.94], [8.88, 1.21, 4.33], [4.9, 1.82, 2.88], [8.63, 9.58, 2.31], [3.37, 1.5, 6.25], [0.54, 2.38, 0.15], [8.68, 5.73, 2.27], [3.69, 10.2, 4.39], [3.79, 9.53, 9.19], [3.78, 9.03, 6.54], [5.57, 10.61, 7.58], [7.89, 9.4, 5.3], [3.58, 9.08, 1.24], [8.2, 2.42, 1.78], [9.3, 4.45, 7.56], [10.57, 2.2, 6.77]], "P": [[4.5, 5.76, 5.43], [7.49, 6.09, 1.35], [3.01, 2.43, 7.46], [2.61, 7.95, 1.71]], "Si": [[5.62, 6.06, 8.29], [3.99, 2.12, 1.58], [0.1, 3.87, 10.46], [1.18, 1.32, 1.17]]}}, "density": {"method": "The volume that VASP's r²SCAN+rVV10 gave after the learned potential's quench.", "known_error": "It was 4% from the measured density (root mean square) in 45 oxide glasses and dense films.", "g_per_cm3": 2.78}, "thermal_conductivity": {"method": "Calculated by the harmonic theory of Allen and Feldman, in r²SCAN+rVV10 without spin, by our plane-wave PAW DFT code. That relaxed the cell's atoms again at its volume, to 0.003 eV/Å, and found its force constants by perturbation theory, at 500 eV and Γ. They were interpolated to 4×4×4 wavevectors, with the long-ranged forces of the Born charges. A mode's diffusivity sums its couplings to the others by the heat flux, and we gave that sum's delta function a Gaussian's standard deviation of 1.3 meV, which is four spacings of the lower half of the modes. The modes have Bose–Einstein statistics, and the structure is frozen at every temperature. Anharmonicity, the long free paths of sound waves, any electrons' heat and a film's interfaces are left out.", "known_error": "It usually reads low, and it failed its check on films. For about 55 bulk oxide glasses at room temperature, it gave a median 0.8 of the measured value, and 0.65 to 1.1 for eight in ten. About a quarter of those were measured as diffusivities, which we multiplied by our own heat capacities. For 19 oxide and nitride films the median was 0.8 too, but that range was 0.5 to 1.6, and it predicted the changes between one laboratory's films no better than assuming none. In–Zn and In–Ga–Zn oxides read 0.45 to 0.75, and no oxide of Hf or Zr could be checked. Other temperatures are nearly unchecked, and the cold values can be much lower still, as Si₃N₄'s was at 100 K.", "at_300_k_w_per_m_k": 1.04, "along_x_y_and_z_at_300_k_w_per_m_k": [1.04, 1.06, 1.01], "by_temperature_w_per_m_k": {"100 K": 0.49, "150 K": 0.703, "200 K": 0.853, "250 K": 0.959, "300 K": 1.04, "400 K": 1.14, "500 K": 1.19, "600 K": 1.23}}, "dielectric_response": {"method": "Perturbation theory in r²SCAN+rVV10 by our DFT code, on a shifted 2×2×2 mesh, with the ions' part from the harmonic modes at Γ. One soft mode can dominate that part in a cell.", "known_error": "These weren't themselves checked against measurements. In 356 oxide cells both constants were a median 2% above those of a method in VASP, whose static constant erred by about 25% against measured oxides. That one was 1.6 to 1.8 times too high for five of nine films with much La or Zr, and only 0.4 to 0.6 of the four highest measured constants, those of Nb₂O₅, SrTa₂O₆, LaLuO₃ and a bismuth borate.", "electronic_dielectric_constant": 2.49, "static_dielectric_constant": 7.08, "mean_born_charges_e": {"Al": 2.63, "Na": 1.09, "O": -1.69, "P": 3.32, "Si": 3.1}}, "run_times": ["r²SCAN+rVV10 relaxation, perturbation theory with a field and Allen–Feldman sums in our DFT code (100 atoms): 450 s on 16 vCPUs (AMD EPYC)."]}